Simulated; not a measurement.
{"formula": "MoO3", "space_group": "Pna2_1", "property": "point defect", "of": {"defect": "C on O's site", "site": ["O", "4a", 0.1987, 0.2867, 0.4594]}, "method": {"name": "r²SCAN supercell at one k-point, searched from several starting structures in PBEsol, corrected for its size, and set against HSE06's band edges", "program": "VASP 6.6.1, with our DFT code for the band edges and the permittivity, and pydefect 0.10.1 for the correction", "known_error": "Twenty-four acceptors' levels were 0.26 eV from measured ones on average, and mostly too deep; formation energies were 0.5 eV off for Schottky and Frenkel pairs, nearly all in halides, and a like calculation of neutral oxygen vacancies was 0.8 eV off."}, "notes": ["The remaining notes are on the crystal's structure and ground state.", "The gap in r²SCAN is typically 20 to 30% too narrow, by our tests."], "caution": "Some of these results are doubtful; see the notes after them.", "values": {"stable_charges": null, "transition_levels": null, "formation_energy_with_fermi_level_at_valence_band_top_eV": null, "formation_energy_with_fermi_level_in_mid_gap_eV": null}, "structure": {"cell": {"a": 5.587, "b": 5.423, "c": 7.164}, "sites": [["Mo", "4a", 0.0834, 0.006, 0], ["O", "4a", 0.0083, 0.9309, 0.2479], ["O", "4a", 0.1987, 0.2867, 0.4594], ["O", "4a", 0.2512, 0.7711, 0.5362]], "relaxed_in": "r²SCAN", "starting_structure": "a calculated one from the Alexandria database"}, "ground_state": {"method": "r²SCAN", "program": "our DFT code", "energy_above_hull_meV_per_atom": 0, "magnetic_order": "none"}, "notes_on_the_results": {"notes": ["Charges from +4 to −2 were calculated, in a supercell of 64 atoms whose images lie 10.6 Å apart. There, at one mean-value k-point, away from Γ, VASP relaxed 22 defect structures with PBEsol, and then, with r²SCAN, the best at each charge that the defect held. A relaxation stops, often at its first step in the second functional, once it is predicted to gain under 4 meV more in the first or 8 meV in the second, and that gain is counted. One that runs out of steps may have up to 50 meV left. The size correction (after Kumagai and Oba) uses a static permittivity of 10 to 125 by axis. Of three sites it is on the one that is lowest at a charge of −2, by 0.02 and 0.20 eV in PBEsol. Its other charges were started only there, and on another site its levels may differ.", "The band edges are HSE06's, by our DFT code, 3.1 eV apart. Aligned by the mean electrostatic potential, HSE06's valence-band top lies 0.65 eV below r²SCAN's, and its conduction-band bottom 0.24 eV above r²SCAN's, whose gap is 2.19 eV with the supercell's settings. Unless it is said below, a deep level stays put while those edges move, so its depth changes by that edge's shift.", "The defect's levels aren't settled, since at a charge of +2 the whole cell rearranged. Started from the same rearrangement, the perfect supercell gains nothing that matters in PBEsol, so the rearrangement is the defect's own, and reaches too far for this cell.", "The study goes on without counting those runs of the defect, so none of the numbers below is settled. As the Fermi level rises through the gap, the defect's charge goes from +4 to +3, then +2, then +1, then 0. (+4/+3) lies 2.26 eV above the valence-band top and 0.82 eV below the conduction-band bottom: its electron traps itself on a single Mo (one with 6 O neighbours). That comes from the closed shell's own orbital, counted from the band edge, which avoids the self-interaction that spreads such a carrier. This level moves with that edge, so HSE06's shift is no part of its depth. (+3/+2) isn't settled: at a charge of +2, a state that holds its electron may be missing. (+2/+1) isn't settled: at a charge of +2, a state that holds its electron may be missing. (+1/0) isn't settled: at a charge of +1, a further electron may well be held like the one before it, but this method can't show by how much. It isn't known whether the defect can turn negative.", "At a charge of +4, it has 2 O at 1.28 Å, where O had 1 Mo at 1.73 Å (of which 1 Mo is now 2.17 Å away), and lies 1.5 Å off the site, and one O atom has moved 0.9 Å towards the defect's site. At a charge of +3 the defect has the trapped electron. 53% of its orbital is on one Mo, with 13% in all on two more Mo nearby. The first Mo's 6 bonds to O, of 1.69 to 2.18 Å, change by between −0.07 and +0.10 Å.", "Formation energy, not settled: 0.85 eV with the Fermi level in mid-gap (−5.31 eV at the valence-band top and 5.97 eV or less at the conduction-band bottom), under the conditions of growth that favour the defect most, with chemical potentials, counted from the elements at 0 K, of −1.64 eV for C and −1.23 eV for O, in equilibrium with solid Mo₉O₂₆ from the Materials Project and solid CO₂ from the Materials Project. Where the energy is below zero, the defect would form until it had moved the Fermi level.", "At a charge of +3 the defect can capture a hole from the valence-band top, which frees 2.26 eV. Its luminescence isn't settled, since its levels aren't, so these numbers are only for information. The atoms then move, by 3.6 amu^½ Å in mass-weighted distance, and give 0.87 eV to phonons, so the emission peaks at 1.39 eV. Of that relaxation, 0.62 eV is the correction for the cell's size, mostly for the ions' polarisation beyond it. The motion and its forces are only those within the cell. By the forces that set off that motion, the phonons' mean energy is 100 meV, and so the Huang–Rhys factor is 8.8. That makes the band 0.70 eV wide at half its height in the cold, and 0.71 eV at 300 K. The two states' parabolas cross 0.55 eV up, which is the classical barrier to capture without light. Any error in HSE06's gap passes into these energies.", "At a charge of +4 and +2 at least one starting structure didn't settle, or rearranged the whole cell, and is left out.", "These further numbers aren't settled. Another state at a charge of +2 isn't counted, since the whole cell rearranged. If it is counted, then by r²SCAN's own states, at +4, +2, +1, 0, −1 and −2, without the trapped one, the metastable (+2/+1) lies 0.28 eV below the conduction-band bottom, the metastable (+1/0) lies 0.15 eV below the conduction-band bottom, (+4/−2) lies 0.03 eV below the conduction-band bottom and the uncounted state at a charge of +2 misses being stable by 0.57 eV. A carrier in a wide orbital is counted from its band edge there, and moves with it from r²SCAN to HSE06. The energy of so spread an electron depends on the cell. At its one k-point, the perfect crystal's lowest empty level lies 0.35 eV above the conduction-band bottom.", "No charge more positive than +4 was calculated, though it may reach one, so a level may be missing, and the formation energy too high. Only the nearest neighbours are listed, so longer bonds may be left out."]}, "run_times": {"this_property": ["Our DFT code, r²SCAN single point (16 atoms, 48 k-points): 8 s on 4 vCPUs (AMD EPYC).", "Our DFT code, HSE06 single point with band energies (16 atoms, 54 k-points, bands at 3 k-points): 83 s on 16 vCPUs (AMD EPYC).", "Our DFT code, r²SCAN single point with band energies (16 atoms, 96 k-points, bands at 4 k-points): 16 s on 4 vCPUs (AMD EPYC).", "Our DFT code, r²SCAN DFPT Γ-point phonons, permittivity and Born charges with their ground state (16 atoms, 72 k-points, further k-points of its own for the field's response): 51 s on 16 vCPUs (AMD EPYC).", "Our DFT code, r²SCAN DFPT Γ-point phonons with their ground state (16 atoms, 280 k-points): 91 s on 16 vCPUs (AMD EPYC).", "pydefect, finite-size charge corrections, 29 runs: 2 to 7 s each on 4 vCPUs (AMD EPYC), summing to 96 s.", "Its runs, timed or not, include those on the perfect crystal, and any on an element, but not those behind its hull of competing phases."]}}